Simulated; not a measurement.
{"material": "Al0.67Sc0.33N with Zn on 8.33% of the cation sites and Si on 8.33% of the cation sites, stress-free", "series": ["Wurtzites with 4 Zn on cation sites and 4 Si on cation sites, in a cell of 48 formula units, stress-free: the host changes", "Al0.67Sc0.33N with 4 X on cation sites and 4 Si on cation sites, in a cell of 48 formula units, stress-free: the element X changes", "Al0.67Sc0.33N with 4 Zn on cation sites and 4 X on cation sites, in a cell of 48 formula units, stress-free: the element X changes", "Al0.67Sc0.33N with n Zn on cation sites and n Si on cation sites, in a cell of 48 formula units, stress-free: the number n changes"], "method": "Plane-wave PAW DFT in our DFT code, with static nuclei, in a neutral periodic cell of 48 formula units, Al24Sc16Si4Zn4N48. Structures were searched with the learned potential PET-MAD, which also proposed the steps, and relaxed on r²SCAN+rVV10's forces at the k-point (¼, ¼, ¼). Values in r²SCAN, PBEsol and LDA are each relaxed again in that functional, on its own lattice, and HSE06's are single points on the r²SCAN+rVV10 structures. Energies, gaps and charges are taken on four k-points that include Γ, after a search for lower electronic states, which also tries spin in the main method, and in the others if the gap is narrow. A gap is between the last filled and the first empty level there, a defect's included. The smooth cutoff is centred at 570 eV, or 510 eV in HSE06. The cell's size and c/a are free, and it keeps its hexagonal shape. The cations are in one fixed quasi-random arrangement. Coordinations are Hoppe's effective ones, with their weighted bond lengths. The dopants' and vacancies' sites aren't searched again in the reversed state, so it can differ in energy. Uniform reversal is a climbing elastic band on which the columns of atoms along c are held in step. The atoms are otherwise free. A barrier is its top over the starting state. That top wasn't tested for a second unstable direction, so a lower way may lie beside it. The polarisation is half the charge that a reversal moves along c, by Berry phases. Those phases, and the images' and the reversed state's energies, are at (¼, ¼, ¼). The steepest slope is the field along c at which the band's own path would run downhill throughout. Nothing is relaxed in a field, so it only estimates the intrinsic coercive field. Real films switch by nuclei and moving walls, at lower fields. The free path holds no atoms, and its barrier depends on the cell's size. It was searched with PET-MAD, on which its way between the saddles rests. The other methods have only the saddle that is highest in the main one.", "known_errors": ["The checks against measurements give mean differences, for r²SCAN+rVV10 unless another method is named. Our marks were set beforehand. A value's is in brackets, and changes between compositions or stresses have to be within 50% of their size, with 80% going the right way.", "The polarisation, against the remanent one of AlScN, AlBN, AlYN, AlGdN, GaScN and ZnMgO films: 7% off on 15 values (mark 10%); the changes are 37% off; 6 of 6 go the right way. This met our marks.", "The steepest slope of a uniform reversal's energy against its polarisation, in stress-free cells, against alloy films' coercive fields: 4.0 times as large on 9 values (mark 50%). This missed our marks. In clamped AlScN it's 6 times. Films switch by nuclei and moving walls.", "That slope's relative changes, against those of coercive fields: the changes are 39% off; 12 of 14 go the right way. This met our marks.", "Barriers have no measured values. Other dopants weren't checked, nor the effects of vacancies.", "VASP's r²SCAN+rVV10 differs by 1% on 6 barriers (of 228 meV per formula unit on average).", "In undoped crystals, on 24 barriers (of 409 meV per formula unit on average), the differences from the RPA are 3% for r²SCAN+rVV10, 4% for r²SCAN, 8% for PBEsol, 4% for LDA and 2% for HSE06.", "The free path is searched twice, the second time harder, and the lower sound one is kept. ", "Our DFT code warns that the Berry phases' mesh is coarse, but 2×2×4 k-points changed 7 polarisations by 0.2% at most.", "Another quasi-random arrangement of the dopants changed 12 uniform barriers by 4% on average, and 19 meV per formula unit at most."], "starting_state": {"r²SCAN+rVV10": {"a_A": 3.255, "c_A": 5.019, "c_over_a": 1.542, "mean_u": 0.3929, "least_and_most_buckling_of_a_column_A": [0.35, 0.66], "volume_per_cation_site_A3": 23.03, "by_element": {"Al": {"coordination": 3.9, "bond_A": 1.901, "bader_charge_e": 2.49}, "Sc": {"coordination": 3.9, "bond_A": 2.071, "bader_charge_e": 1.88}, "Si": {"coordination": 3.9, "bond_A": 1.784, "bader_charge_e": 3.13}, "Zn": {"coordination": 3.9, "bond_A": 2.04, "bader_charge_e": 1.09}, "N": {"coordination": 3.6, "bond_A": 1.931, "bader_charge_e": -2.22}}}, "gap_eV": {"r²SCAN+rVV10": 2.77, "HSE06": 3.72}}, "uniform_reversal": {"by the layered hexagonal structure": {"motion": "Each buckled layer flattens, and buckles the other way.", "barrier_meV_per_formula_unit": {"r²SCAN+rVV10": 116.0, "r²SCAN": 126.3, "PBEsol": 82.5, "LDA": 75.2, "HSE06": 115.0}, "polarisation_uC_per_cm2": {"r²SCAN+rVV10": 112.7, "r²SCAN": 113.4, "PBEsol": 111.2, "LDA": 111.5}, "steepest_slope_as_a_field_there_and_back_MV_per_cm": {"r²SCAN+rVV10": [13.8, 13.6], "r²SCAN": [14.9, 14.6], "PBEsol": [10.6, 10.3], "LDA": [10.0, 9.7]}, "reversed_state's_energy_meV_per_formula_unit": {"r²SCAN+rVV10": 3.8, "r²SCAN": 3.6, "PBEsol": 3.5, "LDA": 3.6}, "r²SCAN+rVV10": {"anions'_mean_travel_against_the_cations_A": 1.071, "effective_charge_of_an_anion_over_that_travel_e": -3.02, "images": {"charge_switched_uC_per_cm2": [0.0, 7.3, 18.0, 33.3, 55.4, 86.9, 131.3, 154.8, 177.2, 196.0, 208.9, 218.4, 225.4], "energy_meV_per_formula_unit": [0.0, 6.4, 25.5, 55.4, 89.5, 111.0, 115.6, 108.2, 83.9, 51.5, 26.1, 9.7, 3.8], "largest_force_left_eV_per_A": 0.04}}, "top": {"r²SCAN+rVV10": {"a_A": 3.419, "c_A": 4.335, "c_over_a": 1.268, "mean_u": 0.5153, "least_and_most_buckling_of_a_column_A": [-0.09, -0.04], "volume_per_cation_site_A3": 21.94, "by_element": {"Al": {"coordination": 4.3, "bond_A": 1.957, "bader_charge_e": 2.51}, "Sc": {"coordination": 4.8, "bond_A": 2.11, "bader_charge_e": 1.88}, "Si": {"coordination": 4.0, "bond_A": 1.834, "bader_charge_e": 3.1}, "Zn": {"coordination": 4.3, "bond_A": 2.075, "bader_charge_e": 1.11}, "N": {"coordination": 4.2, "bond_A": 1.989, "bader_charge_e": -2.23}}}, "gap_eV": {"r²SCAN+rVV10": 1.74, "HSE06": 2.69}}}}, "lowest_free_path_found": {"search": "PET-MAD relaxed 10 paths, towards 1 reversed state. The one that was kept, by its r²SCAN+rVV10 top, began as the route by the layered hexagonal structure, taken by single columns. It has 17 high summits in PET-MAD, of which r²SCAN+rVV10 refined 2.", "barrier_meV_per_formula_unit": {"r²SCAN+rVV10": 63.0, "r²SCAN": 60.5, "PBEsol": 58.7, "LDA": 57.2, "HSE06": 59.4}, "r²SCAN+rVV10": {"barrier_eV_per_cell": 3.02, "barrier_over_the_lowest_uniform_one": 0.54, "columns_at_the_top": {"under a fifth of the way": 12, "on their way": 2, "over four fifths of the way": 10}}, "top": {"r²SCAN+rVV10": {"a_A": 3.28, "c_A": 4.994, "c_over_a": 1.523, "mean_u": 0.4874, "least_and_most_buckling_of_a_column_A": [-0.67, 0.63], "volume_per_cation_site_A3": 23.26, "by_element": {"Al": {"coordination": 3.8, "bond_A": 1.895, "bader_charge_e": 2.49}, "Sc": {"coordination": 3.9, "bond_A": 2.075, "bader_charge_e": 1.88}, "Si": {"coordination": 4.0, "bond_A": 1.782, "bader_charge_e": 3.14}, "Zn": {"coordination": 3.8, "bond_A": 2.028, "bader_charge_e": 1.09}, "N": {"coordination": 3.6, "bond_A": 1.926, "bader_charge_e": -2.23}}}, "gap_eV": {"r²SCAN+rVV10": 2.66, "HSE06": 3.54}}}, "changes": {"from": "AlN with Sc on 33.3% of the cation sites, stress-free", "the barrier to uniform reversal by the layered hexagonal structure, in meV per formula unit": {"r²SCAN+rVV10": 34.2, "r²SCAN": 35.1, "PBEsol": 29.8, "LDA": 29.2, "HSE06": 34.7, "methods_agree_on_the_sign": "yes"}, "the barrier on the lowest free path found, in meV per formula unit": {"r²SCAN+rVV10": 3.0, "r²SCAN": 2.4, "LDA": 0.4, "HSE06": 2.5, "methods_agree_on_the_sign": "too close to tell"}, "the polarisation that reverses by the layered hexagonal structure, in μC/cm²": {"r²SCAN+rVV10": 2.2, "r²SCAN": 2.1, "PBEsol": 2.8, "LDA": 2.9, "methods_agree_on_the_sign": "yes"}}, "r²SCAN+rVV10_structure_at_the_top_by_the_layered_hexagonal_structure": {"cell_A": [[10.256, 0.0, 0.0], [0.0, 11.843, 0.0], [0.0, 0.0, 8.671]], "fractional_positions": {"Al": "0.9988 0.0089 0.9635; 0.1610 0.2476 0.9797; 0.9954 0.1609 0.2140; 0.0007 0.0092 0.4717; 0.9964 0.1717 0.7232; 0.1611 0.9271 0.2214; 0.9915 0.4947 0.4684; 0.9939 0.6779 0.7181; 0.1617 0.9266 0.7142; 0.3315 0.1667 0.2174; 0.4995 0.4142 0.2194; 0.5037 0.2547 0.4678; 0.3289 0.4946 0.9706; 0.5066 0.7423 0.9641; 0.5061 0.9160 0.2232; 0.5063 0.7471 0.4733; 0.5104 0.9129 0.7147; 0.8336 0.2455 0.9686; 0.6692 0.1607 0.2352; 0.8345 0.2475 0.4702; 0.6691 0.1638 0.7049; 0.8382 0.9241 0.2347; 0.6692 0.4974 0.4727; 0.8329 0.9230 0.6990", "Sc": "0.1617 0.4115 0.2210; 0.9948 0.4973 0.9685; 0.1629 0.7583 0.9702; 0.1561 0.7539 0.4667; 0.3353 0.9960 0.9709; 0.5065 0.2499 0.9809; 0.3379 0.0009 0.4702; 0.3295 0.1731 0.7240; 0.5094 0.4194 0.7300; 0.3387 0.6686 0.2200; 0.3310 0.4912 0.4723; 0.3324 0.6679 0.7207; 0.6725 0.9991 0.9718; 0.8242 0.4082 0.2195; 0.8331 0.7590 0.9720; 0.6727 0.6663 0.2289", "Si": "0.1586 0.2461 0.4595; 0.1535 0.4056 0.7173; 0.8372 0.4104 0.7142; 0.6797 0.6697 0.7088", "Zn": "0.9986 0.6717 0.2108; 0.6677 0.9973 0.4678; 0.6673 0.5011 0.9749; 0.8420 0.7517 0.4601", "N": "0.0005 0.0063 0.2297; 0.1598 0.2345 0.2328; 0.0085 0.1740 0.4822; 0.1485 0.3954 0.4829; 0.9993 0.0105 0.7231; 0.1511 0.2592 0.7263; 0.9984 0.1716 0.9730; 0.1702 0.4071 0.9728; 0.9932 0.5025 0.2325; 0.1675 0.7653 0.2241; 0.0001 0.6476 0.5064; 0.1571 0.9309 0.4762; 0.9980 0.4717 0.7203; 0.1605 0.7657 0.7234; 0.9997 0.6649 0.9424; 0.1541 0.9315 0.9778; 0.3389 0.0030 0.2270; 0.4986 0.2475 0.2370; 0.3188 0.1877 0.4728; 0.5086 0.4135 0.4830; 0.3361 0.9955 0.7252; 0.5120 0.2459 0.7242; 0.3215 0.1737 0.9842; 0.4920 0.4223 0.9794; 0.3380 0.4897 0.2267; 0.5057 0.7592 0.2319; 0.3414 0.6668 0.4776; 0.5021 0.9037 0.4852; 0.3022 0.4835 0.7283; 0.5237 0.7421 0.7236; 0.3423 0.6579 0.9712; 0.5016 0.8991 0.9711; 0.6654 0.9996 0.2252; 0.8359 0.2341 0.2356; 0.6668 0.1768 0.4744; 0.8330 0.4098 0.4898; 0.6691 0.0029 0.7248; 0.8319 0.2550 0.7187; 0.6798 0.1710 0.9836; 0.8273 0.4024 0.9623; 0.6546 0.4910 0.2469; 0.8376 0.7646 0.2220; 0.6629 0.6594 0.4908; 0.8473 0.9268 0.4759; 0.6980 0.5085 0.7124; 0.8225 0.7553 0.7214; 0.6633 0.6655 0.9643; 0.8488 0.9293 0.9765"}}, "run_times": ["one route's r²SCAN+rVV10 relaxations and elastic bands in our DFT code, with starts and steps from PET-MAD (96 atoms): 682 s on 8 vCPUs (AMD EPYC 9755).", "a search for paths with PET-MAD, and its r²SCAN+rVV10 saddles in our DFT code, 2 runs (96 atoms): 2,832 to 6,738 s each on 16 vCPUs (AMD EPYC 9755, Intel Xeon Platinum 8259CL).", "r²SCAN+rVV10 single points in our DFT code, with a search for lower electronic states and Bader charges (96 atoms): 893 s on 8 vCPUs (AMD EPYC 9755).", "the phases, bands and saddle relaxed again in r²SCAN, in our DFT code, with steps from PET-MAD (96 atoms): 689 s on 8 vCPUs (AMD EPYC 9755).", "r²SCAN single points in our DFT code, with a search for lower electronic states (96 atoms): 422 s on 8 vCPUs (AMD EPYC 9755).", "the phases, bands and saddle relaxed again in PBEsol, in our DFT code, with steps from PET-MAD (96 atoms): 509 s on 8 vCPUs (AMD EPYC 9755).", "PBEsol single points in our DFT code, with a search for lower electronic states (96 atoms): 166 s on 8 vCPUs (AMD EPYC 9755).", "the phases, bands and saddle relaxed again in LDA, in our DFT code, with steps from PET-MAD (96 atoms): 510 s on 8 vCPUs (AMD EPYC 9755).", "LDA single points in our DFT code, with a search for lower electronic states (96 atoms): 179 s on 8 vCPUs (AMD EPYC 9755).", "HSE06 single points in our DFT code, with a search for lower electronic states (96 atoms): 55 s on one H100.", "r²SCAN+rVV10 single points in our DFT code, with a search for lower electronic states and Berry phases (96 atoms): 452 s on 8 vCPUs (AMD EPYC 9755).", "r²SCAN single points in our DFT code, with a search for lower electronic states and Berry phases (96 atoms): 631 s on 8 vCPUs (AMD EPYC 9755).", "PBEsol single points in our DFT code, with a search for lower electronic states and Berry phases (96 atoms): 184 s on 8 vCPUs (AMD EPYC 9755).", "LDA single points in our DFT code, with a search for lower electronic states and Berry phases (96 atoms): 108 s on 8 vCPUs (AMD EPYC 9755)."]}